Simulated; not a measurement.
{"material": "amorphous Si₆₉La₂₅Zr₆ oxide", "nominal_atomic_percent": {"La": 8.7, "O": 65.22, "Si": 24.0, "Zr": 2.09}, "how_its_cells_were_made": "The learned potential PET-MAD-S 1.6 cooled 6 melts of about 100 atoms (starting temperature 4100 to 4500 K) at 89 to 99 K/ps, with its pressure corrected to DFT's, to 45% of their starting temperature, and then to 300 K in a few ps. VASP, in r²SCAN+rVV10 without spin, then relaxed each glass's atoms and volume at 0 K. Springs kept the hot anions from pairing. So fast a quench leaves more disorder than a real glass has, and the composition may really crystallise or unmix.", "cell": "Number 3 of 6. One cell's values scatter about the glass's.", "atoms_in_the_cell": {"La": 8, "O": 64, "Si": 24, "Zr": 2}, "structure": {"method": "A learned potential's quench, last relaxed in r²SCAN+rVV10 by our DFT code.", "cubic_cell_side_angstrom": 11.159, "positions_angstrom": {"La": [[7.19, 2.88, 7.1], [6.74, 10.25, 8.2], [1.03, 4.63, 8.7], [0.94, 9.72, 1.95], [10.71, 5.93, 1.34], [3.65, 1.44, 6.44], [4.79, 3.09, 2.73], [3.49, 8.08, 7.62]], "O": [[2.57, 9.3, 11.04], [5.47, 5.0, 8.84], [3.09, 0.67, 10.14], [0.05, 1.7, 5.82], [3.97, 5.13, 11.06], [2.97, 2.8, 0.56], [6.74, 3.84, 3.42], [4.62, 1.16, 4.21], [10.44, 2.78, 8.26], [1.56, 0.56, 1.07], [5.61, 0.95, 7.33], [5.91, 0.91, 2.06], [4.74, 6.18, 6.46], [9.24, 2.87, 3.15], [7.22, 0.9, 4.35], [0.56, 7.26, 3.09], [7.25, 5.84, 6.48], [9.06, 7.79, 6.47], [4.29, 9.77, 9.02], [0.93, 2.29, 10.18], [8.03, 6.57, 9.38], [1.76, 2.59, 7.5], [8.55, 3.8, 5.43], [3.01, 5.3, 7.98], [8.97, 5.48, 3.62], [2.69, 10.18, 6.57], [7.43, 10.21, 1.13], [9.45, 9.71, 8.31], [1.39, 5.02, 11.11], [6.47, 0.99, 10.65], [2.83, 4.73, 2.21], [5.74, 9.92, 3.63], [5.91, 8.23, 7.26], [8.29, 0.76, 6.81], [8.39, 2.5, 0.55], [0.37, 9.72, 9.87], [7.51, 9.78, 5.5], [6.8, 8.83, 10.03], [6.21, 6.34, 11.08], [6.24, 7.56, 4.75], [1.91, 7.55, 9.15], [9.94, 9.63, 1.7], [10.43, 7.29, 8.69], [7.98, 8.6, 3.11], [0.52, 4.03, 3.32], [0.27, 0.33, 7.98], [0.27, 9.01, 6.83], [4.84, 3.53, 6.78], [8.38, 7.7, 0.67], [7.89, 2.84, 9.31], [10.82, 3.19, 1.1], [0.02, 6.33, 5.6], [0.93, 10.55, 4.62], [9.61, 11.08, 4.62], [0.16, 1.38, 3.2], [9.6, 5.14, 7.62], [2.24, 5.69, 4.5], [6.02, 3.62, 11.09], [1.97, 8.16, 5.14], [2.97, 3.15, 4.24], [4.81, 10.38, 0.43], [9.76, 0.58, 10.04], [0.59, 7.77, 0.4], [10.04, 5.02, 10.17]], "Si": [[4.48, 4.91, 7.49], [1.32, 8.46, 10.3], [2.7, 4.43, 0.6], [2.09, 4.33, 3.66], [10.53, 10.71, 9.09], [8.29, 3.99, 3.82], [7.16, 2.5, 10.71], [1.43, 9.55, 5.83], [6.17, 6.97, 6.28], [8.46, 9.07, 1.62], [7.31, 7.44, 10.56], [10.09, 8.4, 7.52], [5.87, 0.37, 3.63], [1.11, 6.87, 4.55], [10.75, 2.81, 2.64], [6.19, 11.13, 0.73], [2.05, 1.54, 11.08], [6.89, 8.92, 4.24], [9.45, 5.98, 8.98], [3.69, 10.33, 10.4], [0.32, 1.86, 7.44], [5.46, 5.04, 10.47], [11.02, 0.67, 4.61], [8.2, 0.1, 5.38]], "Zr": [[9.2, 5.86, 5.73], [9.98, 2.57, 10.38]]}}, "density": {"method": "The volume that VASP's r²SCAN+rVV10 gave after the learned potential's quench.", "known_error": "It was 4% from the measured density (root mean square) in 45 oxide glasses and dense films.", "g_per_cm3": 3.58}, "thermal_conductivity": {"method": "Calculated by the harmonic theory of Allen and Feldman, in r²SCAN+rVV10 without spin, by our plane-wave PAW DFT code. That relaxed the cell's atoms again at its volume, to 0.003 eV/Å, and found its force constants by perturbation theory, at 500 eV and Γ. They were interpolated to 4×4×4 wavevectors, with the long-ranged forces of the Born charges. A mode's diffusivity sums its couplings to the others by the heat flux, and we gave that sum's delta function a Gaussian's standard deviation of 1.4 meV, which is four spacings of the lower half of the modes. The modes have Bose–Einstein statistics, and the structure is frozen at every temperature. Anharmonicity, the long free paths of sound waves, any electrons' heat and a film's interfaces are left out.", "known_error": "It usually reads low, and it failed its check on films. For about 55 bulk oxide glasses at room temperature, it gave a median 0.8 of the measured value, and 0.65 to 1.1 for eight in ten. About a quarter of those were measured as diffusivities, which we multiplied by our own heat capacities. For 19 oxide and nitride films the median was 0.8 too, but that range was 0.5 to 1.6, and it predicted the changes between one laboratory's films no better than assuming none. In–Zn and In–Ga–Zn oxides read 0.45 to 0.75, and no oxide of Hf or Zr could be checked. Other temperatures are nearly unchecked, and the cold values can be much lower still, as Si₃N₄'s was at 100 K.", "at_300_k_w_per_m_k": 0.717, "along_x_y_and_z_at_300_k_w_per_m_k": [0.681, 0.794, 0.676], "by_temperature_w_per_m_k": {"100 K": 0.38, "150 K": 0.51, "200 K": 0.602, "250 K": 0.668, "300 K": 0.717, "400 K": 0.786, "500 K": 0.829, "600 K": 0.857}}, "dielectric_response": {"method": "Perturbation theory in r²SCAN+rVV10 by our DFT code, on a shifted 2×2×2 mesh, with the ions' part from the harmonic modes at Γ. One soft mode can dominate that part in a cell.", "known_error": "These weren't themselves checked against measurements. In 356 oxide cells both constants were a median 2% above those of a method in VASP, whose static constant erred by about 25% against measured oxides. That one was 1.6 to 1.8 times too high for five of nine films with much La or Zr, and only 0.4 to 0.6 of the four highest measured constants, those of Nb₂O₅, SrTa₂O₆, LaLuO₃ and a bismuth borate.", "electronic_dielectric_constant": 2.8, "static_dielectric_constant": 9.35, "mean_born_charges_e": {"La": 3.94, "O": -1.87, "Si": 3.28, "Zr": 4.59}}, "run_times": ["r²SCAN+rVV10 relaxation, perturbation theory with a field and Allen–Feldman sums in our DFT code (98 atoms): 472 s on 16 vCPUs (AMD EPYC)."]}